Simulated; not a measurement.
{"formula": "C15H10F2O", "space_group": "P-1", "property": "electric field gradients and quadrupole couplings", "method": {"name": "r²SCAN+rVV10", "program": "dft", "known_error": "In our tests on 74 crystals, 83 quadrupole couplings of various elements lay typically 10% from the measured ones, and within 25% four times in five, though small ones can be far off."}, "notes": ["The gradients are for atoms at rest. Vzz is the tensor's principal value of largest size. A coupling is the size of eQVzz/h, for the isotope's tabulated quadrupole moment Q (Stone, IAEA, INDC(NDS)-0833, 2021). A site's number counts its element's sites in the structure's order.", "Our tests had no ²H. Where water or a CH₃, NH₃ or NH₄ group turns, a measured coupling is an average, and can be far smaller.", "The remaining notes are on the crystal's structure and ground state.", "In a crystal of molecules, the gap in r²SCAN+rVV10 was typically 35 to 45% narrower than by G₀W₀ in our tests."], "caution": "Some of these results are doubtful; see the notes after them.", "structure": {"cell": {"a": 5.989, "b": 7.012, "c": 13.17, "alpha": 95.93, "beta": 93.88, "gamma": 99.87}, "sites": [["C", "2i", 0.0132, 0.3168, 0.3014], ["C", "2i", 0.0401, 0.7341, 0.6017], ["C", "2i", 0.0532, 0.1871, 0.8981], ["C", "2i", 0.0736, 0.2135, 0.7959], ["C", "2i", 0.1232, 0.2575, 0.5765], ["C", "2i", 0.1407, 0.3065, 0.4809], ["C", "2i", 0.1551, 0.7231, 0.7786], ["C", "2i", 0.2452, 0.2218, 0.9673], ["C", "2i", 0.2629, 0.8223, 0.588], ["C", "2i", 0.2872, 0.2757, 0.7618], ["C", "2i", 0.3205, 0.307, 0.6531], ["C", "2i", 0.3758, 0.8113, 0.7683], ["C", "2i", 0.4218, 0.8593, 0.6714], ["C", "2i", 0.459, 0.2838, 0.9343], ["C", "2i", 0.4793, 0.3113, 0.8324], ["H", "2i", 0.0362, 0.8178, 0.4015], ["H", "2i", 0.0784, 0.8129, 0.2564], ["H", "2i", 0.1133, 0.8587, 0.0757], ["H", "2i", 0.1835, 0.3891, 0.2906], ["H", "2i", 0.2265, 0.2047, 0.0473], ["H", "2i", 0.3033, 0.3849, 0.4628], ["H", "2i", 0.3135, 0.8604, 0.5143], ["H", "2i", 0.3558, 0.6392, 0.1943], ["H", "2i", 0.3915, 0.6857, 0.0115], ["H", "2i", 0.5042, 0.8448, 0.8324], ["O", "2i", 0.4883, 0.6277, 0.3707], ["F", "2i", 0.1025, 0.6746, 0.8717], ["F", "2i", 0.3661, 0.0496, 0.3408]], "relaxed_in": "r²SCAN+rVV10", "starting_structure": "a measured one from the Crystallography Open Database"}, "values": {"sites": {"C1": {"Vzz_1e21_V_per_m2": 2.17, "asymmetry": 0.14}, "C2": {"Vzz_1e21_V_per_m2": 2.79, "asymmetry": 0.13}, "C3": {"Vzz_1e21_V_per_m2": 2.97, "asymmetry": 0.13}, "C4": {"Vzz_1e21_V_per_m2": 3.34, "asymmetry": 0.07}, "C5": {"Vzz_1e21_V_per_m2": 2.38, "asymmetry": 0.49}, "C6": {"Vzz_1e21_V_per_m2": 4.1, "asymmetry": 0.39}, "C7": {"Vzz_1e21_V_per_m2": -4.36, "asymmetry": 0.81}, "C8": {"Vzz_1e21_V_per_m2": 3.3, "asymmetry": 0.15}, "C9": {"Vzz_1e21_V_per_m2": 2.01, "asymmetry": 0.16}, "C10": {"Vzz_1e21_V_per_m2": 2.56, "asymmetry": 0.34}, "C11": {"Vzz_1e21_V_per_m2": 4.57, "asymmetry": 0.18}, "C12": {"Vzz_1e21_V_per_m2": 1.48, "asymmetry": 0.13}, "C13": {"Vzz_1e21_V_per_m2": -4.35, "asymmetry": 0.84}, "C14": {"Vzz_1e21_V_per_m2": 3.13, "asymmetry": 0.07}, "C15": {"Vzz_1e21_V_per_m2": 3.31, "asymmetry": 0.08}, "H1": {"Vzz_1e21_V_per_m2": 2.9, "asymmetry": 0.09, "isotope": "2H", "quadrupole_coupling_size_MHz": 0.201, "highest_NQR_line_MHz": 0.155}, "H2": {"Vzz_1e21_V_per_m2": 2.89, "asymmetry": 0.07, "isotope": "2H", "quadrupole_coupling_size_MHz": 0.199, "highest_NQR_line_MHz": 0.153}, "H3": {"Vzz_1e21_V_per_m2": 2.89, "asymmetry": 0.05, "isotope": "2H", "quadrupole_coupling_size_MHz": 0.2, "highest_NQR_line_MHz": 0.153}, "H4": {"Vzz_1e21_V_per_m2": 2.79, "asymmetry": 0.08, "isotope": "2H", "quadrupole_coupling_size_MHz": 0.193, "highest_NQR_line_MHz": 0.148}, "H5": {"Vzz_1e21_V_per_m2": 2.91, "asymmetry": 0.05, "isotope": "2H", "quadrupole_coupling_size_MHz": 0.201, "highest_NQR_line_MHz": 0.153}, "H6": {"Vzz_1e21_V_per_m2": 2.68, "asymmetry": 0.04, "isotope": "2H", "quadrupole_coupling_size_MHz": 0.185, "highest_NQR_line_MHz": 0.141}, "H7": {"Vzz_1e21_V_per_m2": 2.88, "asymmetry": 0.09, "isotope": "2H", "quadrupole_coupling_size_MHz": 0.199, "highest_NQR_line_MHz": 0.154}, "H8": {"Vzz_1e21_V_per_m2": 2.88, "asymmetry": 0.03, "isotope": "2H", "quadrupole_coupling_size_MHz": 0.199, "highest_NQR_line_MHz": 0.151}, "H9": {"Vzz_1e21_V_per_m2": 2.84, "asymmetry": 0.06, "isotope": "2H", "quadrupole_coupling_size_MHz": 0.196, "highest_NQR_line_MHz": 0.15}, "H10": {"Vzz_1e21_V_per_m2": 2.96, "asymmetry": 0.08, "isotope": "2H", "quadrupole_coupling_size_MHz": 0.205, "highest_NQR_line_MHz": 0.157}, "O": {"Vzz_1e21_V_per_m2": -17.2, "asymmetry": 0.14, "Vzz_axis": "at 90° to its shortest bond (to C)", "isotope": "17O", "quadrupole_coupling_size_MHz": 10.6, "highest_NQR_line_MHz": 3.18}, "F1": {"Vzz_1e21_V_per_m2": 27.4, "asymmetry": 0.16}, "F2": {"Vzz_1e21_V_per_m2": 27.4, "asymmetry": 0.17}}}, "ground_state": {"method": "r²SCAN+rVV10", "program": "dft", "energy_above_hull_meV_per_atom": 247, "magnetic_order": "none"}, "notes_on_the_results": {"notes": ["By Löwdin's projections, O's p orbital along the axis of Vzz holds 1.85 electrons, and the two across it 1.45 each on average. These counts move charge from anions to cations, so they compare only between sites with like neighbours, and to about 0.03 electron. In our tests such counts followed large changes of a gradient, but not always those of about 10%.", "Where the asymmetry is near 1, Vzz's sign and axis say little.", "The remaining notes are on the crystal's structure and ground state.", "Its volume ends 11% smaller and its cell's b ends 7% shorter than in the measured structure from which it began. The calculation leaves out thermal and zero-point expansion."]}, "run_times": {"this_property": ["r²SCAN+rVV10 single point with electric field gradients (56 atoms, 80 k-points): 20 s on 16 vCPUs (AMD EPYC).", "r²SCAN+rVV10 single point (56 atoms, 80 k-points): 32 s on 16 vCPUs (AMD EPYC).", "Together these used 14 vCPU-minutes."]}}